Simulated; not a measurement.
{"formula": "Pd8Al21", "space_group": "I4_1/a", "property": "pair of antisites", "of": {"defect": "Al and Pd on each other's sites", "charge": 0}, "method": {"name": "r²SCAN supercell, relaxed in a fixed cell", "program": "dft", "known_error": "It wasn't checked against measurement; in our tests larger cells changed it by up to 0.52 eV, and may change it by more where the two atoms aren't neighbours or leave their sites."}, "notes": ["Two nearby atoms of unlike elements, from among Al and Pd, were exchanged in a supercell of 58 atoms that repeats every 10.6 Å, and all atoms were relaxed in the fixed cell.", "An element's sites are numbered in the order in which the structure lists them."], "values": {"energy_to_exchange_two_nearby_atoms_eV": 0.87}, "structure": {"origin_choice": 2, "cell": {"a": 12.979, "c": 10.684}, "sites": [["Pd", "16f", 0.0933, 0.1195, 0.9694], ["Pd", "16f", 0.0999, 0.4635, 0.6688], ["Al", "4a", 0, 0.25, 0.125], ["Al", "16f", 0.0088, 0.4679, 0.145], ["Al", "16f", 0.054, 0.1608, 0.7249], ["Al", "16f", 0.0711, 0.1565, 0.3524], ["Al", "16f", 0.0865, 0.498, 0.4267], ["Al", "16f", 0.2105, 0.032, 0.1493]], "relaxed_in": "r²SCAN", "starting_structure": "a calculated one from the Materials Project"}, "ground_state": {"method": "r²SCAN", "program": "dft", "energy_above_hull_meV_per_atom": 0, "magnetic_order": "none"}, "notes_on_the_results": {"notes": ["The cheapest pair is Al3–Pd1 (2.72 Å), whose exchange takes 0.87 eV.", "The mean distance to the atoms that were nearest to each site goes from 2.73 to 2.71 Å with Pd on Al3's site (8 Al and 2 Pd, which end at 2.48 to 2.86 Å) and from 2.66 to 2.71 Å with Al on Pd1's site (9 Al and 1 Pd, which end at 2.64 to 2.82 Å).", "A learned potential (PET-OMat) gave DFT its first guesses, and found no other low minimum by pushing the atoms around this pair, leaving aside any in which it goes back. Also relaxed: Al1–Pd1 (2.66 Å), 0.11 eV higher; Al3–Pd2 (2.58 Å), 0.12 eV higher; Al3–Pd2 (2.64 Å), 0.15 eV higher; Al5–Pd1 (2.61 Å), 0.30 eV higher; Al4–Pd1 (2.66 Å), 0.53 eV higher; Al6–Pd1 (2.73 Å), 0.56 eV higher; Al4–Pd1 (2.73 Å), 0.56 eV higher; Al1–Pd2 (4.51 Å), 0.57 eV higher; Al6–Pd2 (2.57 Å), 0.58 eV higher; Al6–Pd1 (2.70 Å), 0.58 eV higher; Al5–Pd2 (2.57 Å), 0.63 eV higher; Al5–Pd2 (2.63 Å), 0.66 eV higher; and 6 more. Part of that comparison is only on the relaxation's coarser k-points."]}, "run_times": {"this_property": ["The learned potential PET-OMat, relaxations of a supercell with an antisite pair (58 atoms, 19 defect positions): 39 s on 16 vCPUs (Intel Xeon).", "r²SCAN relaxation in a fixed cell, 19 runs (58 atoms, 3×3×3 k-mesh): from 40 s to 3.3 min (both of those: 4 steps) on 16 vCPUs, summing to 23 min.", "r²SCAN relaxation in a fixed cell (58 atoms, 3×3×3 k-mesh, 4 steps): 5 s on one H100 GPU.", "r²SCAN single point, 19 runs (58 atoms): from 29 s (192 k-points) to 5.5 min (3×3×3 k-mesh, spin-polarised) on 16 vCPUs, summing to 39 min.", "r²SCAN single point, 18 runs (58 atoms, 3×3×3 k-mesh): from 18 s to 11 min (spin-polarised) on 4 vCPUs, summing to 2.1 h.", "r²SCAN single point, 7 runs (58 atoms): from 5 s (3×3×3 k-mesh, spin-polarised) to 8 s (192 k-points) on one H100 GPU, summing to 36 s.", "Together these used 25 vCPU-hours and 41 s of an H100.", "Its runs, timed or not, include those on the perfect crystal."]}}